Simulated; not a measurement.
{"formula": "K2PdBr4Cl2", "space_group": "C2/m", "property": "refractive index and optical absorption", "method": {"name": "r²SCAN+rVV10 by independent particles, moved to HSE06's gap, without excitons, local fields, phonons or spin–orbit coupling", "program": "dft", "known_error": "In our tests on 54 crystals with direct gaps over 1.2 eV, it missed the refractive index measured below the gap by 3% on average, while Abbe numbers were about a quarter too high, and absorption near the edge was often only half the measured."}, "notes": ["The onsets share the error of HSE06's gap. We have no test on such crystals, and in our tests on nine compounds of Pd, Pt or Ir without moments, none an oxide, fluoride or chloride, HSE06 missed the measured gap by 0.3 eV on average, either way.", "Coordinates of k are in the reciprocal axes of the conventional cell."], "caution": "Some of these results are doubtful; see the notes after them.", "structure": {"cell": {"a": 12.129, "b": 7.106, "c": 7.294, "beta": 127.44}, "sites": [["K", "4i", 0.2482, 0, 0.7703], ["Pd", "2a", 0, 0, 0], ["Br", "8j", 0.0253, 0.2451, 0.2654], ["Cl", "4i", 0.2395, 0, 0.1966]], "relaxed_in": "r²SCAN+rVV10", "starting_structure": "a calculated one, made by putting other elements into a structure from the Materials Project or the Crystallography Open Database and relaxing it with the learned potential PET-OMat"}, "values": {"refractive_index_at_long_wavelengths": 2.28, "electronic_permittivity": 5.2, "refractive_index_at_589_nm": 2.92, "refractive_index_at_589_nm_by_polarisation": {"nearly perpendicular to the bc plane": 2.55, "at 7° from c": 2.97, "along b": 3.19}, "birefringence_at_long_wavelengths": 0.224, "birefringence_at_589_nm": 0.638, "abbe_number": null, "onset_of_direct_absorption_at_1_per_μm_eV": 2.03, "onset_above_band_gap_eV": 0.6, "onset_of_direct_absorption_at_10_per_μm_eV": 2.34, "direct_absorption_at_589_nm_per_μm": 2.3, "efficiency_of_an_ideal_solar_cell_0.5_μm_thick_by_direct_absorption_percent": 14.9}, "ground_state": {"method": "r²SCAN+rVV10", "program": "dft", "energy_above_hull_meV_per_atom": 3, "magnetic_order": "none"}, "notes_on_the_results": {"notes": ["Every transition is moved up by 0.77 eV, which makes the least direct gap 1.58 eV, as in HSE06. The band gap in HSE06 is 1.43 eV, and without phonons nothing is absorbed between the two.", "The transition across r²SCAN+rVV10's least direct gap, at the zone-boundary point k = (1, 0, 0), is forbidden or nearly so: its Kane energy 2|p|²/m is under 0.01 eV. The first transition at that point whose mean Kane energy is 1 eV or more lies 2.60 eV higher.", "Direct absorption that is under 1 per μm, but can still matter in a thick piece, begins at the least direct gap of 1.58 eV.", "Some polarisation reaches 1 per μm at 2.01 eV, and at 2.17 eV all of them do, a spread of 0.16 eV. The first polarisation lies along b and the last at 22° from a, 90° apart.", "Up to 9 eV, the mean ε₂, smoothed by 0.1 eV, has peaks of 8.6 at 2.7 eV and 4.5 at 4.7 eV.", "Light of 589 nm lies above the direct gap, so the index there is the real part of a complex one, which we haven't tested and which can change fast with the wavelength. The mean index rises by 0.7155 from 656 to 486 nm, for an Abbe number of 2.7, which doesn't count, since the crystal absorbs at or near those wavelengths.", "Sunlight (AM1.5G) offers 31.6 mA/cm² above the band gap of 1.43 eV, of which a film 500 nm thick on a mirror, with no reflection at its front, absorbs 14.5 by direct transitions. With only the radiative loss of a perfect absorber with that gap, a film's efficiency would be 14.9%.", "The remaining notes are on the crystal's structure and ground state.", "In our tests on compounds of Rh, Ir, Pd, Pt or Au with oxygen or a halogen, so narrow a gap in r²SCAN+rVV10 was typically 45 to 65% narrower than HSE06's, which may itself be too wide."]}, "run_times": {"this_property": ["HSE06 single point (9 atoms, 4×4×4 k-mesh): 20 s on 16 vCPUs (Intel Xeon).", "r²SCAN+rVV10 single point with independent-particle optics (9 atoms, 5×5×5 k-mesh, 89 bands, k·p interpolation between the k-points): 95 s on 4 vCPUs (Intel Xeon).", "r²SCAN+rVV10 single point with independent-particle optics (9 atoms, 5×5×5 k-mesh, 1 k-point for the optics, 20 empty bands): 41 s on 4 vCPUs (Intel Xeon).", "Together these used 14 vCPU-minutes."]}}